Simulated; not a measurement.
{"formula": "Y10Sn4C3", "space_group": "I4/mmm", "property": "optical response and colour of a metal", "method": {"name": "r²SCAN", "program": "dft", "known_error": "In our tests on 21 metals, its reflectance near 633 nm missed the measured one by 4 percentage points in the median, but by 19 to 28 in copper, TiN and AuAl₂, and in an earlier test by 38 in VN."}, "notes": ["The spectrum is that of independent particles, without local fields or spin–orbit coupling. The free electrons' damping isn't calculated, but taken as 0.1 eV. The transitions between bands are smeared by 0.1 eV, and their lifetimes, which would smooth peaks and dips, are left out.", "A reflectance is a flat surface's at normal incidence, and the colour is that of its mirror reflection in daylight. They and ε are means over polarisations. The film is free-standing and has that mean ε, and the sunlight is AM1.5G. The sphere is far smaller than the wavelength, and a value for a range is a mean over photon energy. The dip is the lowest clear local minimum from 390 to 750 nm, and its place is only rough.", "The lowest plasmon is taken as the first energy at which ε₁ rises through zero with an ε₂ under 2, or under 5 if that zero is sharp. The strongest peak of energy loss can lie far higher. Over 8 eV ε₁ often grazes zero, so the plasmon can be many eV wide, and another zero could have counted. Its energy hasn't been tested against measurement."], "structure": {"cell": {"a": 4.858, "c": 35.298}, "sites": [["Y", "4c", 0, 0.5, 0], ["Y", "4e", 0, 0, 0.0694], ["Y", "4e", 0, 0, 0.2102], ["Y", "8g", 0, 0.5, 0.1385], ["Sn", "4e", 0, 0, 0.2999], ["Sn", "4e", 0, 0, 0.4313], ["C", "2a", 0, 0, 0], ["C", "4e", 0, 0, 0.1398]], "relaxed_in": "r²SCAN", "starting_structure": "a calculated one from the Alexandria database"}, "values": {"unscreened_plasma_energy_of_free_electrons_eV": 1.96, "least_unscreened_plasma_energy_over_polarisations_eV": 1.13, "polarisation_of_plasmon_and_onset": "across c", "lowest_plasmon_eV": 14.15, "interband_onset_eV": null, "reflectance_percent": {"450 nm": 40, "550 nm": 44, "633 nm": 45, "650 nm": 45}, "permittivity_at_633_nm": {"ε1": 6.9, "ε2": 16}, "dip_in_reflectance": {"wavelength_nm": 400, "reflectance_percent": 37}, "interband_ε2": {"0.5 eV": 29, "0.75 eV": 10, "1 eV": 11, "1.25 eV": 16, "1.5 eV": 19, "2 eV": 16, "3 eV": 11, "5 eV": 7.8}, "colour_CIELAB": {"L*": 72, "a*": 0, "b*": 5, "C*": 5}, "sunlight_absorbed_by_an_opaque_piece_percent": 56, "daylight_through_a_10_nm_film_percent": 30, "width_of_hyperbolic_range_eV": 0.0, "absorption_of_a_small_sphere_in_water_um2_per_um3": {"400 to 700 nm": 15, "700 to 1350 nm": 4.8}, "mean_interband_ε2_from_800_to_2500_nm": 15}, "ground_state": {"method": "r²SCAN", "program": "dft", "energy_above_hull_meV_per_atom": 0, "magnetic_order": "none"}, "notes_on_the_results": {"notes": ["The free electrons' plasma energy is 1.96 eV (2.3 across c and 1.1 along c). The plasmon is given for light polarised across c, where the crystal conducts best. That polarisation's ε₁ first rises through zero at 0.66 eV, but with an ε₂ of 17 that is too damped to count as a plasmon. The lowest zero that is sharp, or has little loss, is the plasmon at 14.15 eV.", "Up to 8 eV, the mean ε₂ of the transitions between bands has local peaks of 19 at 1.5 eV and 15 at 3.5 eV. For light polarised across c, the ε₂ of the transitions between bands is already over 1 at 0.3 eV, the lowest energy that is looked at, so no onset is given. A clear window, in which it stays under 1 just above the plasmon, is looked for only where the plasmon lies under 5 eV.", "The absorption of a small sphere of it in water has no strong, clear peak between 0.5 and 5 eV, but rises to 62 μm² per μm³ by 5 eV. The sphere's plasmon needs ε₁ near −3.5 and a small ε₂.", "From 4.85 eV to 5.16 eV, ε₁ is negative for one polarisation and positive for another, and that is the widest of several such stretches. But to count as hyperbolic it has to be larger in size than ε₂ in both, and no such range is 0.05 eV wide. Within that stretch it comes nearest at 5.00 eV, where ε is −1.8 + 8.0i across c and 0.48 + 7.5i along c."]}, "run_times": {"this_property": ["r²SCAN single point with independent-particle optics (17 atoms, 243 k-points, 260 bands, k·p interpolation between the k-points): 66 s on 16 vCPUs (AMD EPYC)."]}}